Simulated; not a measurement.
{"formula": "Na3FeSn3S8", "space_group": "R-3m", "property": "electric field gradients and quadrupole couplings", "method": {"name": "r²SCAN", "program": "dft", "known_error": "In our tests on 74 crystals, none a known magnet or with a U, 83 quadrupole couplings lay typically 10% from the measured ones, but small ones can be far off, and in four salts with nearly degenerate d orbitals Fe's Mössbauer splittings were mostly 1.6 to 3 times too large."}, "notes": ["The gradients are for atoms at rest. Vzz is the tensor's principal value of largest size. A coupling is the size of eQVzz/h, for the isotope's tabulated quadrupole moment Q (Stone, IAEA, INDC(NDS)-0833, 2021). A site's number counts its element's sites in the structure's order.", "Spin–orbit coupling is left out, which can move the gradients at and beside Sn. In our tests it moved some heavy elements' by next to nothing, and Bi's in Bi₂Se₃ by over half.", "The remaining notes are on the crystal's structure and ground state.", "Without a U, r²SCAN can turn an insulating sulfide or selenide with moments into a metal, as r²SCAN did GaV₄S₈ in our tests, though most such metals had no gap in HSE06 either.", "r²SCAN can give a metal moments that are too large, or that the real one lacks, and can choose the wrong order."], "caution": "Some of these results are doubtful; see the notes after them.", "structure": {"cell": {"a": 7.499, "c": 20.27}, "sites": [["Na", "9d", 0.5, 0, 0.5], ["Fe", "3a", 0, 0, 0], ["Sn", "9e", 0.5, 0, 0], ["S", "6c", 0, 0, 0.257], ["S", "18h", 0.1604, 0.8396, 0.0682]], "relaxed_in": "r²SCAN", "starting_structure": "a calculated one from the Alexandria database"}, "values": {"sites": {"Na": {"Vzz_1e21_V_per_m2": -0.43, "asymmetry": 0.01, "isotope": "23Na", "quadrupole_coupling_size_MHz": 1.08, "highest_NQR_line_MHz": 0.539}, "Fe": {"Vzz_1e21_V_per_m2": 6.37, "asymmetry": 0.17}, "Sn": {"Vzz_1e21_V_per_m2": 7.39, "asymmetry": 0.35}, "S1": {"Vzz_1e21_V_per_m2": -0.49, "asymmetry": 1.0, "isotope": "33S", "quadrupole_coupling_size_MHz": 0.82, "highest_NQR_line_MHz": 0.473}, "S2": {"Vzz_1e21_V_per_m2": -9.28, "asymmetry": 0.16, "isotope": "33S", "quadrupole_coupling_size_MHz": 15.6, "highest_NQR_line_MHz": 7.82}}}, "ground_state": {"method": "r²SCAN", "program": "dft", "energy_above_hull_meV_per_atom": 43, "magnetic_order": "antiferromagnetic"}, "notes_on_the_results": {"notes": ["Among the atoms of Na, Vzz lies along 3 different directions.", "At Fe, Sn, S1 and S2, a coarser mesh of k-points may change the gradient by up to a quarter, or by 0.04 × 10²¹ V/m² where it is small.", "The gradients are those of the magnetic state, whose order, uneven filling of the orbitals or slight distortion can give a site a gradient or an asymmetry that the structure's symmetry forbids. Where it makes a site's atoms differ, the largest is given. Vzz runs from +6.35 to +7.39 at Sn. An NQR line leaves out the hyperfine field of that order, which would split it.", "Where the asymmetry is near 1, Vzz's sign and axis say little.", "The remaining notes are on the crystal's structure and ground state.", "A non-collinear magnetic order, of which none was calculated, is likely to be lower."]}, "run_times": {"this_property": ["r²SCAN single point with electric field gradients, 2 runs (30 atoms, spin-polarised): 23 s (100 k-points) and 91 s (192 k-points) on 16 vCPUs."]}}